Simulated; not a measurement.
{"formula": "CaYB12", "space_group": "Fm-3m", "property": "Bader charges", "method": {"name": "r²SCAN, with Bader's analysis of the density", "program": "our DFT code", "known_error": "In our tests on over 100 crystals, our DFT code's and VASP's mean charges of an element differed by 0.01 e in the median, and by about 0.3 e at most, in perchlorates, where our DFT code's match a calculation with all the electrons."}, "notes": ["A Bader charge is not an oxidation state: in a salt it's usually smaller, and in an alloy it also counts how the atoms share the space.", "Our own script averages the atoms' charges, and gives any maximum of the density on a bond between two like atoms of a non-metal or metalloid to those atoms.", "Electrons between the atoms, as in an electride, count as an atom's unless the density has a maximum there."], "values": {"mean_charges_e": {"Ca": 1.54, "Y": 1.98, "B": -0.29}, "mean_basin_volumes_Å3": {"Ca": 12.9, "Y": 15.2, "B": 9.2}}, "structure": {"cell": {"a": 8.217}, "sites": [["Ca", "4a", 0, 0, 0], ["Y", "4b", 0.5, 0.5, 0.5], ["B", "48g", 0.1001, 0.25, 0.25]], "relaxed_in": "r²SCAN", "starting_structure": "a calculated one from the Alexandria database"}, "ground_state": {"method": "r²SCAN", "program": "our DFT code", "energy_above_hull_meV_per_atom": 1, "magnetic_order": "none"}, "run_times": {"this_property": ["Our DFT code, r²SCAN single point with Bader charges (14 atoms, 9×9×9 k-mesh): 17 s on 4 vCPUs (AMD EPYC)."]}}